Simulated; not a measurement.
{"material": "AuPb₂ with Ga on 8 of 16 Pb sites", "family": "alloyed compounds of solder joints and wire bonds", "design": {"compound": "AuPb2", "pad_additive": "none", "pad_percent": 10, "solder_additive": "Ga", "solder_percent": 50}, "formula": "AuPbGa", "started_from": "a measured structure of the plain compound (Wyckoff, Crystal Structures, volume 1, 1963; Crystallography Open Database 9009123)", "space_group_of_that_start": "I4/mcm", "method": "r²SCAN, at 0 K, with the cell and atoms relaxed and without spin–orbit coupling", "check_against_measurements": {"summary": "For plain compounds the change of volume passed its check against diffraction, where differences between two missed by 1.6 percentage points (root mean square, 106 crystals), or 2.1 for those of Fe and Co (19). So did an additive's effect on it in alloys without Fe or Co, missing by 0.8 in 10 series. The heat was compared with calorimetry on 52 crystals, and on 11 additions, whose effects it missed by 3.7 kJ for each mole of atoms, against a bar of 2.5, and the energy above rivals is unchecked.", "properties": {"change of volume": {"bar": "missed, with an error in an additive's effect of 1.01 percentage points in alloys with Fe or Co, the only ones that missed, against a bar of 1 and 1.7 for predicting no change", "least_change_taken_as_resolved": "2.2 percentage points"}, "heat of reaction": {"bar": "missed, with an error in a change of 11 kJ for each mole of atoms, against a bar of 8 and 27 for predicting no change", "least_change_taken_as_resolved": "11.1 kJ/mol of atoms"}}}, "warnings": "The compound is in the lowest of the ordered structures that were tried, which isn't always the one that is known, and it may form only when hot or under pressure. Most measured compounds of Cu, Ni, Fe and Co give out more heat than is calculated, so a positive heat needn't mean that one doesn't form. The rivals are the elements and a list of binary compounds, calculated in the same way, with no solid solutions or ternary compounds. Phonons aren't tested.", "volume_change_on_forming_from_the_solid_elements_percent": -2.46, "heat_of_formation_kJ_per_mole_of_atoms": -5.38, "energy_above_its_rivals_kJ_per_mole_of_atoms": 9.42, "rivals_lowest_mixture_by_shares_of_the_atoms": {"AuGa2": 0.5, "AuPb2": 0.5}, "largest_move_of_an_atom_on_relaxing_angstrom": 0.86, "largest_strain_of_the_cells_shape_percent": 5.9, "passes_the_test_of_stability": false, "test_of_stability": "On relaxing, no atom moves by over 0.6 Å and the cell's shape strains by at most 12%. The crystal also lies at most 5 kJ for each mole of atoms above its rivals, or, if the compound without additives already lies above its own rivals, at most 5 kJ more than that.", "volume_cubic_angstrom_per_atom": 22.073, "density_g_per_cm3": 11.883, "structure_before_relaxing": {"cell_angstrom": [[7.3505, -4.9644, 0.0], [7.3505, 4.9644, 0.0], [-6.7059, 0.0, 7.3222]], "symbols": ["Au", "Au", "Ga", "Ga", "Ga", "Ga", "Au", "Au", "Ga", "Pb", "Pb", "Pb", "Au", "Au", "Pb", "Pb", "Ga", "Ga", "Au", "Au", "Pb", "Ga", "Pb", "Pb"], "fractional_positions": [[0.75, 0.25, 0.5], [-0.0, 0.5, 0.75], [0.208, 0.542, 0.625], [0.792, 0.458, 0.375], [0.375, 0.375, 0.292], [0.625, 0.625, 0.708], [-0.0, 0.5, 0.25], [0.25, 0.75, 0.5], [0.458, 0.792, 0.375], [0.042, 0.708, 0.125], [0.625, 0.625, 0.042], [0.875, 0.875, 0.458], [0.25, 0.75, 0.0], [0.5, -0.0, 0.25], [0.708, 0.042, 0.125], [0.292, 0.958, 0.875], [0.875, 0.875, 0.792], [0.125, 0.125, 0.208], [0.5, 0.0, 0.75], [0.75, 0.25, 0.0], [0.958, 0.292, 0.875], [0.542, 0.208, 0.625], [0.125, 0.125, 0.542], [0.375, 0.375, 0.958]]}, "structure_after_relaxing": {"cell_angstrom": [[7.3234, -4.8695, 0.3468], [7.3234, 4.8695, 0.3468], [-6.3229, -0.0, 7.1283]], "symbols": ["Au", "Au", "Ga", "Ga", "Ga", "Ga", "Au", "Au", "Ga", "Pb", "Pb", "Pb", "Au", "Au", "Pb", "Pb", "Ga", "Ga", "Au", "Au", "Pb", "Ga", "Pb", "Pb"], "fractional_positions": [[0.67035, 0.32965, 0.5], [-0.02433, 0.53227, 0.66799], [0.27203, 0.5365, 0.66629], [0.72797, 0.4635, 0.33371], [0.32946, 0.32946, 0.26075], [0.67054, 0.67054, 0.73925], [0.02433, 0.46773, 0.33201], [0.32965, 0.67035, 0.5], [0.4635, 0.72797, 0.33371], [0.04955, 0.70251, 0.15003], [0.63613, 0.63613, 0.03671], [0.87288, 0.87288, 0.48377], [0.23984, 0.76016, 0.0], [0.46773, 0.02433, 0.33201], [0.70251, 0.04955, 0.15003], [0.29749, 0.95045, 0.84997], [0.89529, 0.89529, 0.82023], [0.10471, 0.10471, 0.17977], [0.53227, -0.02433, 0.66799], [0.76016, 0.23984, 0.0], [0.95045, 0.29749, 0.84997], [0.5365, 0.27203, 0.66629], [0.12712, 0.12712, 0.51623], [0.36387, 0.36387, 0.96329]]}, "additives_sites": "One ordered arrangement, the lowest that the learned potential PET-MAD found on relaxing candidates. It also gave the starting volume.", "unused_percentage": "Where the design's additive is \"none\", nothing is added, and the percentage beside it has no effect.", "run_times": ["search of arrangements with the learned potential PET-MAD (24 atoms): 169 s on 16 vCPUs (AMD EPYC).", "r²SCAN relaxation of the cell, 2 runs (24 atoms): 783 to 936 s each on 16 vCPUs (AMD EPYC).", "r²SCAN bands in the DFT code (24 atoms): 105 s on 16 vCPUs (Intel Xeon)."]}